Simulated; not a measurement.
{"formula": "Cu2O(PO4)", "space_group": "Pnnm", "property": "relaxed structure and formation energy", "method": {"name": "r²SCAN", "program": "dft", "known_error": "On oxides and halides in our tests, it missed measured formation enthalpies by 0.07 eV per atom and volumes by 1% on average. Its competing phases and elements may have used any of our builds. Put on one zero, their energies agreed within 0.13 meV per atom in nine of ten, but about one magnetic run in fifty ended in another state."}, "notes": ["A learned potential took the relaxation's first steps, and DFT finished it. No distortion of lower symmetry was looked for, except any that an order of spins or orbitals brings, so the crystal may be unstable against one.", "The hull is built from a list of measured and predicted phases of these elements, in the same method. Most of those were relaxed by a learned potential and then loosely by DFT, which in a few left the potential's cell as it was.", "In our tests the cohesive energies of 22 transition metals missed by 0.4 eV per atom on average, and a compound carries its elements' errors in proportion.", "A label such as Cu1 counts that element's sites, in the structure's order.", "The formation energy is relative to fcc Cu, black P (measured enthalpies usually start from red P or else from white P, which lies higher) and O₂ molecules.", "Our list of phases has no other structure of this formula, so none was compared.", "Its gap is called direct or indirect in the zone of the magnetic cell, which is twice as large as the crystal's primitive cell and folds its bands.", "r²SCAN can choose the wrong magnetic order, or give one to a crystal that really has none."], "caution": "Some of these results are doubtful; see the notes after them.", "values": {"formation_energy_eV_per_atom": -1.416, "energy_above_hull_meV_per_atom": 38, "cohesive_energy_eV_per_atom": 4.59, "band_gap_eV": 0.26, "gap_is_direct": false, "least_direct_gap_eV": 0.32, "density_g_per_cm3": 4.12, "volume_Å3_per_atom": 12.0, "magnetic_order": "antiferromagnetic", "kind_of_order_is_decided_in_this_method": true, "net_moment_μB_per_formula_unit": 0.0, "dimensions_of_bonding": 3, "is_polar": false, "nearest_neighbours_Å": {"P–O": 1.52, "Cu–O": 1.83}, "neighbours": {"Cu1": "6 O (2 at 1.83, 2 at 1.92 and 2 at 2.46 Å)", "Cu2": "5 O (1 at 1.84, 1 at 1.94 and 3 at 2.01 Å) [distorted CuO₅ trigonal bipyramid]", "P": "4 O (2 at 1.52, 1 at 1.56 and 1 at 1.59 Å)", "O1": "3 Cu (2 at 1.83 and 1 at 1.84 Å)", "O2 and O3": "1 P at 1.56 to 1.59 Å and 2 Cu at 1.92 to 2.01 Å", "O4": "1 P at 1.52 Å and 2 Cu at 2.01 and 2.46 Å"}, "shortest_distances_of_other_pairs_Å": {"Cu–Cu": 2.8}, "lowest_mixture_of_other_formulas": [{"formula": "Cu3(PO4)2", "space_group": "P-1", "share_of_atoms": 0.812, "formation_energy_eV_per_atom": -1.667, "structure_is_from": "the Materials Project"}, {"formula": "Cu3O4", "space_group": "P2_1/c", "share_of_atoms": 0.146, "formation_energy_eV_per_atom": -0.668, "structure_is_by_analogy": true}, {"formula": "O2", "space_group": "C2/m", "share_of_atoms": 0.042, "formation_energy_eV_per_atom": -0.028, "structure_is_from": "the Materials Project"}], "energy_above_that_mixture_meV_per_atom": 38}, "structure": {"cell": {"a": 7.959, "b": 8.49, "c": 5.682}, "sites": [["Cu", "4e", 0, 0, 0.246], ["Cu", "4g", 0.3485, 0.1118, 0], ["P", "4g", 0.2732, 0.7482, 0], ["O", "4g", 0.1198, 0.0827, 0], ["O", "4g", 0.3705, 0.5852, 0], ["O", "4g", 0.4075, 0.8816, 0], ["O", "8h", 0.1686, 0.7578, 0.2226]], "relaxed_in": "r²SCAN", "before_relaxation": {"source": "a calculated one from the Alexandria database", "space_group": "Pnnm", "cell": {"a": 8.013, "b": 8.567, "c": 5.796}, "sites": [["Cu", "4e", 0, 0, 0.247], ["Cu", "4g", 0.3481, 0.1161, 0], ["P", "4g", 0.2721, 0.747, 0], ["O", "4g", 0.1223, 0.0804, 0], ["O", "4g", 0.3689, 0.5856, 0], ["O", "4g", 0.4063, 0.8816, 0], ["O", "8h", 0.166, 0.7565, 0.2198]]}}, "notes_on_the_results": {"notes": ["Through its 6 O, Cu1 shares edges with 2 Cu, and corners with 4 Cu (Cu–O–Cu 116 to 125°) and 4 P. Through its 5 O, Cu2 shares an edge with 1 Cu, and corners with 4 Cu (Cu–O–Cu 116 to 125°) and 4 P. Through its 4 O, P shares corners with 8 Cu.", "In its magnetic order, a distortion shifts atoms by up to 0.01 Å, which is averaged out in the structure that is given.", "Without a U, the gap in r²SCAN of a compound with moments on an open d shell can be several times too narrow.", "The relaxed crystal is itself among the listed phases, one from the Materials Project, and the Materials Project or the COD lists a sample in its space group. That sample probably holds hydrogen, which this structure lacks."]}, "run_times": {"relaxation_and_ground_state": ["The learned potential PET-MAD, first guess at the structure, which DFT may not use (32 atoms): 15 s on 4 vCPUs (Intel Xeon).", "r²SCAN single point, 2 runs (32 atoms): 22 s (72 k-points, light settings) and 44 s (24 k-points, spin-polarised) on 4 vCPUs (AMD EPYC).", "r²SCAN single point, 48 runs (spin-polarised): from 15 s (32 atoms, 72 k-points, light settings) to 70 s (32 atoms, 250 k-points) on 16 vCPUs (AMD EPYC), summing to 30 min.", "r²SCAN relaxation, 4 runs: from 33 s (32 atoms, 120 k-points, 8 steps) to 2.4 min (32 atoms, 120 k-points, spin-polarised, 11 steps) on 16 vCPUs (AMD EPYC), summing to 5.4 min.", "r²SCAN single point with band energies, 3 runs (64 atoms, 64 k-points, spin-polarised): from 72 s (bands at 10 k-points) to 3.1 min (bands at 76 k-points) on 16 vCPUs (AMD EPYC), summing to 6.2 min.", "Together these used 11 vCPU-hours."]}}